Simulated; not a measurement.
{"fragment": "AlH(CH3)", "formula": "AlCH4", "covered_by": "F*, 24 in the cell, or 17.5 a nm²", "face": "γ-TiAl(110)", "about": "Part of a network of reactions for the thermal atomic layer deposition of TiAl on itself. The slab was cut from the crystal at rev-vdW-DF2's lattice (a = 2.808, c = 4.064 Å), and is 8.4 Å thick, with its lowest 57% of atoms held and Al outermost. Its indices are those of the usual four-atom cell, whose a is √2 times that one. In rev-vdW-DF2 it had the lowest surface energy, by only 1 to 3%, of 8 endings of 5 low-index faces that aren't polar, each in its smallest cell, at chemical potentials midway between those of the film's equilibria with its two neighbouring solids. In rev-vdW-DF2's tests of this slab with Cl, CO and an adatom, a finer k-mesh than the energies' moved an energy of adsorption by up to 0.02 eV (1.3%), a wider cell (where the site was the same) by 0.02 eV (1.4%), and more held layers by 0.09 eV (6.0%), where the percentages are of those energies' mean size. The film is taken to be this form of the crystal, though it may grow in another, or be amorphous. The clean slab has no moment in rev-vdW-DF2, but r²SCAN+rVV10 has a magnetic state that is 5 meV an atom lower, which isn't used.", "method": "Plane-wave PAW DFT in our DFT code. rev-vdW-DF2 made the structures and vibrations, from starts that learned potentials proposed, and r²SCAN+rVV10, optB88-vdW and RPBE are single points on those structures. optB88-vdW is close kin to rev-vdW-DF2, so their agreement shows little. RPBE has no dispersion, so it binds large fragments too weakly, to the slab and to each other. A star marks what is adsorbed. Energies are electronic, with no zero-point energy unless they say so. PET-MAD ran with D3 dispersion. The slab is Al48Ti36, with its lowest 48 atoms held, in a cell of 1.37 nm² by 27.5 Å, with a dipole correction. Its k-mesh is 2×2 shifted for structures and 3×3 for energies, which are extrapolated from a Gaussian smearing of 0.2 eV. Each energy had a search for lower electronic states. rev-vdW-DF2's also tested for a magnet, and the other methods have spin only where it found one. In a bond or a structure the slab's atoms are marked (s) and the layer's (l), and z is from the slab's highest atom under the layer alone. Atoms count as bonded within 1.22 times the sum of their covalent radii plus 0.1 Å, and hollows of different stacking aren't told apart. Wavenumbers are with the slab held still, so by the reduced mass the stretch of a bond to one of its atoms is too low, by up to about half where that atom is much the lighter. The layer is held still too, so the stretch of a heavy atom's bond to one of its light atoms can be several times too low. The layer's copies are spectators, and whatever the equation names is added to them. Every structure has that same count, which stay whole on the slab but are arranged anew, and its energy is taken against the layer alone, as its own search arranged it, which needn't be the lowest way. What is added can squeeze the spectators into the rest of a small cell, which can cost more than on a wide face at this coverage. Only a metal atom that is added, bare or in a complex, may bond to spectators, and not if one of its ligands is their like. Any other bond to one counts as another species, and so as another step. Whether such a layer would form, or last at a process's temperature, isn't tested here.", "the_layer_alone_in_rev-vdW-DF2": {"copies_by_their_bonds": {"F to 2 Al": 16, "F to 1 Al and 2 Ti": 8}, "copies_under_a_slab_atom": 2, "it_rebuilds_the_face": "It moves atoms of the slab by up to about 1.3 Å."}, "known_errors": ["Against 9 binding energies of H, O and small molecules on Ru, Rh and Ir, derived from measurements, the mean absolute error was 0.33 eV (29% of the mean size) in rev-vdW-DF2, 0.49 (43%) in r²SCAN+rVV10, 0.33 (29%) in optB88-vdW and 0.29 (25%) in RPBE. In rev-vdW-DF2, all of them were too strong. RPBE's error is mostly that of NH₃ and two alkanes, which it binds too weakly or not at all. In rev-vdW-DF2, 7 differences between them of over 0.2 eV (0.61 on average) were 25% off, and 100% had the right sign. So rev-vdW-DF2 missed our pass mark (0.2 eV and 25%, with differences under 50% off and 85% right in sign). Trends between faces are barely tested. No measured case had a halogen, a precursor or a large ligand, or was on Mo or a compound.", "In all 26 whole reactions that were checked against tabulated enthalpies (of metal halides, carbonyls and RuO₄), all four methods put the way from the gaseous precursor to the film too far uphill, by a mean 1.6 to 1.9 eV a molecule (47% to 57% of the mean size). Their spread doesn't show this error, and how it's shared among the steps is unknown.", "That check is of clean faces. Among spectators only two values were checked, water's binding among O on Ru and CO's barrier to burning among O on Rh (with 0.44 of a layer, against the measured 0.5), and the mean absolute error was 0.18 eV (20% of the mean size) in rev-vdW-DF2, 0.33 (37%) in r²SCAN+rVV10, 0.18 (21%) in optB88-vdW and 0.27 (30%) in RPBE. These are too few for a pass.", "A lower arrangement may exist. A fragment that is no step's reactant has seldom had such a start.", "Of 161 random states and tops on covered faces, a search twice as long from another seed found one lower by over 0.1 eV for 29 (18%), by 1.12 eV at most, and only a higher one for 25. It found one for 1 of the 2 that had none.", "In 14 random cases with no spin in the narrower cells, VASP's r²SCAN+rVV10 gave the saddles' heights over their two ends within 0.008 eV of this program's on average (1.0% of their mean size), and 0.04 eV at worst."], "search": "The learned potential PET-MAD relaxed 124 starts, and then 96 changes to the lowest. Some were set aside, as one of the slab's atoms left its site (47 starts); it broke up (4 starts); a spectator rose out of contact with the slab (2 starts). Another learned potential relaxed the lowest again. DFT relaxed 4 of the proposed structures.", "reaction": "Al(solid) + CH4(g) → AlH(CH3)*", "its_energy_eV": {"covered": {"r²SCAN+rVV10": 0.18, "optB88-vdW": -0.12, "RPBE": 0.43, "signs": "differ"}, "clean": {"rev-vdW-DF2": -0.3, "r²SCAN+rVV10": -0.37, "optB88-vdW": -0.4, "RPBE": 0.02}}, "rise_from_the_clean_face_eV": {"r²SCAN+rVV10": 0.55, "optB88-vdW": 0.28, "RPBE": 0.41, "signs": "agree"}, "in_rev-vdW-DF2": {"bonded": "no bond to the slab; Al to a spectator's F (×2)", "bonded_on_the_clean_face": "Al to 4 Al and 1 Ti; H to 1 Al", "bonds_to_the_slab_Å": "none, and the nearest contact is 3.38 Å", "own_bonds_Å": {"Al1–C2": 1.94, "C2–H3": 1.1, "C2–H4": 1.1, "C2–H5": 1.1, "Al1–H6": 1.58}, "bader_charge_e": 0.93, "bader_charges_e": {"Al1": 2.37, "C2": -0.73, "H3": 0.01, "H4": 0.0, "H5": -0.0, "H6": -0.72}, "work_function_eV": {"the_layer_alone": 4.76, "with_it": 4.67}, "wavenumbers_cm-1": "60 62 95 173 296 346 526 566 661 681 735 1200 1405 1406 1918 2937 3001 3015", "to_the_nearest_spectators_Å": ["Al1–F(l) 1.83", "Al1–F(l) 1.83", "Al1–F(l) 3.30"], "structure_Å": "Al1 0.00 0.00 2.97; C2 -1.66 -0.43 3.88; H3 -2.46 -0.71 3.18; H4 -1.52 -1.27 4.58; H5 -2.03 0.42 4.48; H6 1.39 0.35 3.63; F(l) 0.29 -1.23 1.65; F(l) -0.30 1.23 1.66; F(l) 2.26 0.18 0.58"}, "notes": ["AlH(CH3)* is bound differently on the clean face (Al to 4 Al and 1 Ti; H to 1 Al), so the two faces' values are of unlike states."], "notes_on_the_results": {"doubts": ["AlH(CH3)*, with the layer, moves an atom of the slab by about 1.32 Å, so it doesn't simply lie on the face as that was cut."]}, "run_times": ["a search for a fragment's layers with the learned potential PET-MAD (116 atoms): 7,707 s on 16 vCPUs (AMD EPYC).", "anneals by molecular dynamics, and relaxations with a learned potential, and not DFT (108 atoms): 77 s on one shared H100.", "relaxations with a learned potential, and not DFT, 2 runs (108 to 114 atoms): 1 to 2 s each on one shared H100.", "rev-vdW-DF2 relaxation of a slab in our DFT code, 9 runs (108 to 114 atoms): 86 to 360 s each on 16 vCPUs (AMD EPYC, Intel Xeon).", "rev-vdW-DF2 single point on a slab in our DFT code, with a search for lower electronic states, 6 runs (108 to 114 atoms): 22 to 1,550 s each on 16 vCPUs (AMD EPYC, Intel Xeon).", "a search for a fragment's poses with the learned potential PET-MAD (90 atoms): 249 s on 16 vCPUs (Intel Xeon).", "a search for a fragment's poses among spectators with the learned potential PET-MAD (114 atoms): 1,425 s on 16 vCPUs (Intel Xeon).", "r²SCAN+rVV10 single point on a slab in our DFT code, with a search for lower electronic states, 3 runs (108 to 114 atoms): 195 to 893 s each on 16 vCPUs (AMD EPYC, Intel Xeon).", "optB88-vdW single point on a slab in our DFT code, with a search for lower electronic states, 3 runs (108 to 114 atoms): 52 to 117 s each on 16 vCPUs (AMD EPYC, Intel Xeon).", "RPBE single point on a slab in our DFT code, with a search for lower electronic states, 3 runs (108 to 114 atoms): 50 to 73 s each on 16 vCPUs (AMD EPYC, Intel Xeon).", "rev-vdW-DF2 force constants of an adsorbate by finite differences in our DFT code (114 atoms): 1,790 s on 16 vCPUs (Intel Xeon)."]}